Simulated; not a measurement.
{"formula": "Cu2CdGeS4", "space_group": "Pmn2_1", "property": "Raman spectrum", "method": {"name": "harmonic modes at Γ, from force constants, Born charges and Raman tensors by perturbation theory in r²SCAN, with Placzek's formula for a powder's areas at 532 nm and 300 K, off resonance", "program": "The DFT code, with our own scripts for the modes, their symmetries and their areas", "known_error": "In our tests on 40 insulators, half of 110 measured Raman lines were met within 1.4%, and nine in ten within 7%; the line of largest area was the one that is measured strongest in 8 of 10 crystals (whose spectra we took from memory), and no efficiency was set against a measured one."}, "notes": ["Strongest means of largest area. Widths aren't calculated, and a narrow line may stand taller.", "Only a few kinds of bond are examined in naming a mode's motion, so it may also stretch others.", "The remaining notes are on the crystal's structure and ground state.", "r²SCAN puts Cu's and Ag's filled d levels too high, so such a compound's gap is typically 0.6 to 1.1 eV too narrow, and can close."], "caution": "Some of these results are doubtful; see the notes after them.", "structure": {"cell": {"a": 7.698, "b": 6.536, "c": 6.293}, "sites": [["Cu", "4b", 0.2494, 0.172, 0], ["Cd", "2a", 0, 0.3423, 0.498], ["Ge", "2a", 0, 0.6776, 0.9958], ["S", "2a", 0, 0.3451, 0.9027], ["S", "2a", 0, 0.7047, 0.3523], ["S", "4b", 0.2304, 0.8449, 0.863]], "relaxed_in": "r²SCAN", "starting_structure": "a measured one from the Crystallography Open Database"}, "values": {"lines_allowed_by_symmetry": 45, "strongest_line_cm-1": 337, "strongest_line_percent_of_area": 54, "strongest_line_efficiency_1e-9_per_cm_per_sr": 15000, "total_efficiency_1e-9_per_cm_per_sr": 28000, "lines": [{"frequency_cm-1": 49, "symmetry": "A2", "area_percent_of_strongest": null, "kinetic_energy_and_motion": "Cd 68%, S 17%"}, {"frequency_cm-1": 56, "symmetry": "A2", "area_percent_of_strongest": "<1", "kinetic_energy_and_motion": "Cu 78%, S 22%"}, {"frequency_cm-1": 60, "symmetry": "A1", "area_percent_of_strongest": "<1", "kinetic_energy_and_motion": "Cd 65%, Cu 17%, S 16%"}, {"frequency_cm-1": 61, "symmetry": "B1", "area_percent_of_strongest": "<1", "kinetic_energy_and_motion": "Cd 45%, Cu 40%"}, {"frequency_cm-1": 69, "symmetry": "B2", "area_percent_of_strongest": "<1", "kinetic_energy_and_motion": "Cd 72%"}, {"frequency_cm-1": 75, "symmetry": "A1", "area_percent_of_strongest": 3, "kinetic_energy_and_motion": "Cu 47%, Cd 33%"}, {"frequency_cm-1": 77, "symmetry": "B1", "area_percent_of_strongest": "<1", "kinetic_energy_and_motion": "Cu 85%"}, {"frequency_cm-1": 81, "symmetry": "B2", "area_percent_of_strongest": "<1", "kinetic_energy_and_motion": "Cd 52%, Cu 20%"}, {"frequency_cm-1": 82, "symmetry": "A2", "area_percent_of_strongest": "<1", "kinetic_energy_and_motion": "Cu 85%"}, {"frequency_cm-1": 93, "symmetry": "A1", "area_percent_of_strongest": "<1", "kinetic_energy_and_motion": "Cd 39%, Ge 26%, Cu 23%"}, {"frequency_cm-1": 96, "symmetry": "A2", "area_percent_of_strongest": "<1", "kinetic_energy_and_motion": "Cu 81%"}, {"frequency_cm-1": 100, "symmetry": "B2", "area_percent_of_strongest": "<1", "kinetic_energy_and_motion": "Cu 56%, Ge 22%, S 15%"}, {"frequency_cm-1": 109, "symmetry": "A1", "area_percent_of_strongest": "<1", "kinetic_energy_and_motion": "Cu 71%, Ge 18%"}, {"frequency_cm-1": 109, "symmetry": "B1", "area_percent_of_strongest": "<1", "kinetic_energy_and_motion": "Cu 76%"}, {"frequency_cm-1": 129, "symmetry": "B2", "area_percent_of_strongest": "<1", "kinetic_energy_and_motion": "Cu 83%, Cd 15%"}, {"frequency_cm-1": 145, "symmetry": "B2", "area_percent_of_strongest": "<1", "kinetic_energy_and_motion": "Cu 49%, Ge 32%, S 18%"}, {"frequency_cm-1": 149, "symmetry": "A2", "area_percent_of_strongest": 1, "kinetic_energy_and_motion": "Ge 45%, Cd 22%, S 21%"}, {"frequency_cm-1": 152, "symmetry": "A1", "area_percent_of_strongest": "<1", "kinetic_energy_and_motion": "Cu 45%, Ge 34%, S 17%"}, {"frequency_cm-1": 153, "symmetry": "B1", "area_percent_of_strongest": "<1", "kinetic_energy_and_motion": "Cu 35%, Ge 30%, Cd 21%"}, {"frequency_cm-1": 163, "symmetry": "A1", "area_percent_of_strongest": "<1", "kinetic_energy_and_motion": "Cu 51%, Ge 29%"}, {"frequency_cm-1": 170, "symmetry": "B2", "area_percent_of_strongest": "<1", "kinetic_energy_and_motion": "Ge 41%, Cu 35%, S 17%"}, {"frequency_cm-1": 234, "symmetry": "A2", "area_percent_of_strongest": 8, "kinetic_energy_and_motion": "S 78%, Cu 21%; stretches Cu–S"}, {"frequency_cm-1": 244, "symmetry": "A1", "area_percent_of_strongest": 7, "kinetic_energy_and_motion": "S 83%; stretches Cu–S"}, {"frequency_cm-1": 248, "symmetry": "B1", "area_percent_of_strongest": 6, "kinetic_energy_and_motion": "S 74%, Cu 18%; stretches Cu–S"}, {"frequency_cm-1": 252, "symmetry": "A2", "area_percent_of_strongest": "<1", "kinetic_energy_and_motion": "S 89%"}, {"frequency_cm-1": 253, "symmetry": "B2", "area_percent_of_strongest": "<1", "kinetic_energy_and_motion": "S 92%; stretches Cu–S"}, {"frequency_cm-1": 259, "symmetry": "B1", "area_percent_of_strongest": 2, "kinetic_energy_and_motion": "S 88%; stretches Cu–S"}, {"frequency_cm-1": 262, "symmetry": "A1", "area_percent_of_strongest": 7, "kinetic_energy_and_motion": "S 82%"}, {"frequency_cm-1": 269, "symmetry": "B2", "area_percent_of_strongest": 3, "kinetic_energy_and_motion": "S 78%"}, {"frequency_cm-1": 275, "symmetry": "B1", "area_percent_of_strongest": 3, "kinetic_energy_and_motion": "S 96%; stretches Cu–S"}, {"frequency_cm-1": 276, "symmetry": "A2", "area_percent_of_strongest": 6, "kinetic_energy_and_motion": "S 86%; stretches Cu–S"}, {"frequency_cm-1": 284, "symmetry": "A1", "area_percent_of_strongest": 8, "kinetic_energy_and_motion": "S 92%"}, {"frequency_cm-1": 285, "symmetry": "B2", "area_percent_of_strongest": "<1", "kinetic_energy_and_motion": "S 91%"}, {"frequency_cm-1": 291, "symmetry": "B1", "area_percent_of_strongest": 4, "kinetic_energy_and_motion": "S 88%; stretches Cu–S"}, {"frequency_cm-1": 294, "symmetry": "A2", "area_percent_of_strongest": 2, "kinetic_energy_and_motion": "S 92%; stretches Cu–S"}, {"frequency_cm-1": 295, "symmetry": "B2", "area_percent_of_strongest": "<1", "kinetic_energy_and_motion": "S 91%"}, {"frequency_cm-1": 295, "symmetry": "A1", "area_percent_of_strongest": 2, "kinetic_energy_and_motion": "S 88%"}, {"frequency_cm-1": 337, "symmetry": "A1", "area_percent_of_strongest": 100, "kinetic_energy_and_motion": "S 98%; stretches Ge–S"}, {"frequency_cm-1": 337, "symmetry": "B2", "area_percent_of_strongest": 3, "kinetic_energy_and_motion": "S 98%; stretches Ge–S"}, {"frequency_cm-1": 365, "symmetry": "B1", "area_percent_of_strongest": 2, "kinetic_energy_and_motion": "S 74%, Ge 26%; stretches Ge–S"}, {"frequency_cm-1": 367, "symmetry": "A1", "area_percent_of_strongest": 6, "kinetic_energy_and_motion": "S 74%, Ge 26%; stretches Ge–S"}, {"frequency_cm-1": 367, "symmetry": "B2", "area_percent_of_strongest": 2, "kinetic_energy_and_motion": "S 71%, Ge 29%; stretches Ge–S"}, {"frequency_cm-1": 368, "symmetry": "A2", "area_percent_of_strongest": 1, "kinetic_energy_and_motion": "S 71%, Ge 29%; stretches Ge–S"}, {"frequency_cm-1": 373, "symmetry": "A1", "area_percent_of_strongest": 3, "kinetic_energy_and_motion": "S 75%, Ge 24%; stretches Ge–S"}, {"frequency_cm-1": 388, "symmetry": "B2", "area_percent_of_strongest": "<1", "kinetic_energy_and_motion": "S 74%, Ge 26%; stretches Ge–S"}], "optical_modes_by_where_symmetry_allows_them": {"Raman": "10A2", "Raman and infrared": "13A1 + 9B1 + 13B2"}, "mean_electronic_permittivity": 7.82}, "ground_state": {"method": "r²SCAN", "program": "dft", "energy_above_hull_meV_per_atom": 0, "magnetic_order": "none"}, "notes_on_the_results": {"notes": ["Its lines under 50 cm⁻¹ aren't counted among the strongest, in the shares or in the efficiencies. They lie close to the laser's own line, and their areas go nearly as the inverse square of an unsure frequency. As calculated, and in percent of the strongest line above 50 cm⁻¹, the area is under 1 at 49 cm⁻¹.", "In the vibration at 337 cm⁻¹, with the largest move of an atom taken as 0.1 Å, the first-order changes of length include +0.04 to +0.11 Å for Ge–S (2.24 to 2.25 Å long), −0.04 to −0.02 Å for Cu–S (2.29 to 2.31 Å long, and changing most at 2.29) and −0.04 to −0.01 Å for Cd–S (2.54 to 2.55 Å long).", "For the three strongest lines above 50 cm⁻¹, the sites with at least 15% of the kinetic energy are: S1 (41%), S2 (32%) and S3 (25%) in the A1 line at 337 cm⁻¹; S3 (75%) in the A1 line at 284 cm⁻¹; S1 (42%), Cu (21%), S2 (19%) and S3 (17%) in the A2 line at 234 cm⁻¹. An element's sites are numbered in the structure's order.", "With a least direct gap of only 0.81 eV in r²SCAN, the Raman strengths are rough, and in our test a gap of 1.2 eV gave ZnO the wrong strongest line. They grow fast as a gap narrows, so any error in the gap shows in them, and a laser of 2.33 eV that is near the real gap, or above it, gives other strengths, by resonance.", "Polar modes are given at their transverse frequencies, with only the Raman area that is scattered within about 15 cm⁻¹ of those. Their longitudinal and oblique waves scatter at other frequencies, up to 396 cm⁻¹, and are left out of the lines, the total and the shares.", "A separate calculation of its harmonic spectrum, by frozen waves, found no imaginary mode at its own wavevectors."]}, "run_times": {"this_property": ["r²SCAN DFPT Γ-point phonons, permittivity and Born charges with their ground state (16 atoms, 72 k-points, 504-point k-mesh for the density and further k-points of its own for the field's response): 3.0 min on 16 vCPUs (AMD EPYC).", "r²SCAN DFPT Raman tensors and χ⁽²⁾ with their ground state (16 atoms, 48 k-points, 800-point k-mesh for the density and further k-points of its own for the field's response): 26 min on 16 vCPUs (AMD EPYC).", "Together these used 7.8 vCPU-hours."]}}